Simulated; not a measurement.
{"compound": "Lu(C11H24N3)(C5H5)2", "formula": "C21H34LuN3", "g_per_mol": 503.5, "ligands_with_charges_guessed_from_their_bond_lengths": {"C11H24N3": "CC(C)[N-]C(=NC(C)(C)C)NC(C)C, bound by 2 N in the start", "C5H5": "c1cc[cH-]c1, bound by 5 C in the start"}, "crystal": "This packing is hypothetical. The start is the measured structure of Yb(C11H24N3)(C5H5)2 (at 298 K, 2004, doi:10.1021/om049866u; COD 4063068), with its Yb replaced by Lu. A real crystal of the compound, if there is one, may pack or join in another way, which would probably make it less volatile. As it's used here, it's in Pbca and is made of molecules, with 8 C21H34LuN3 in a primitive cell.", "method": "Plane-wave PAW DFT in VASP 6.6.1, at 520 eV, without spin–orbit coupling. rev-vdW-DF2 relaxed the crystal, with its cell and in its starting symmetry unless a mode at Γ proved clearly unstable, and the free molecule. r²SCAN-D4, r²SCAN+rVV10 and, in all but the dearest crystals, PBE0-D4 are single points on those structures. The compound is taken to stay this crystal and to evaporate whole: melting, other crystal forms, the loss of a ligand and decomposition weren't calculated, so a value doesn't show that it can be sublimed. Each molecule is in a cube that keeps it over 9 Å from its images, with a dipole correction. The crystal's k-mesh is 2×1×1 for its energies, in a primitive cell of 10.8×14.8×25.9 Å, and repeats over at least 10.5 Å for its relaxation. PBE0's exact exchange is cut off at 7 Å in both phases. No larger or smaller molecule was tried in the vapour. Its vibrations weren't calculated, so it has no vapour pressure, and the crystal's stability is untested.", "known_errors": ["In a check against measurements, rev-vdW-DF2 met our marks for enthalpies and temperatures, but missed our mark for changes between like compounds. They're mostly halides, carbonyls, cyclopentadienyls and β-diketonates, with no amide or alkoxide. Some vibrations, single points and gases' shapes were redone after its first scores.", "On 69 measured crystals the enthalpy's mean error was 13% in rev-vdW-DF2, 13% in r²SCAN-D4, 19% in r²SCAN+rVV10 and 11% in PBE0-D4, with biases of +8%, +3%, +17% and +3%. Part of that is the measurements', as two of one compound differ by 13% on average, in the 39 that have several. In rev-vdW-DF2 the change between 92 like pairs was off by 14 kJ/mol (81% of its mean size), with the right sign in 40 of the 53 changes of 10 kJ/mol or more.", "On 29, the kelvins at which a measured pressure is reached were off by 8%, 12%, 8% and 12%, in that order of methods, and the pressures by a mean 1.0, 1.6, 1.0 and 1.7 powers of ten. For the 16 metal-organics, hypothetical packings included, log10 of the calculated pressure over the measured one averaged +1.2, +1.9, +0.1 and +2.4, and 9 M(acac)3's entropies of sublimation were 12 to 20% too high, which r²SCAN+rVV10's high enthalpies offset.", "Hypothetical packings were off by 24% in 25 enthalpies and 15% in 6 temperatures, in rev-vdW-DF2. The worst temperature, ZrBr4's, was off by -44%.", "A second DFT program, our DFT code, repeated 44 early crystals' static energies on the same structures. It differed by a mean 1.5% in r²SCAN+rVV10, but was always lower in rev-vdW-DF2: by 4 to 7% for compounds with carbon, and by up to 18% for halides.", "In small crystals, 680 eV (six tested) or finer grids (five) moved the static energies by 0.6% at most. Another 3 Å on the least vacuum and the mesh's least repeat (eleven) moved them by up to 0.3%, or 2% in SbI3. A larger cell for the vibrations moved six crystals' entropies by up to 1.6%, and their lowest optical modes by up to 7%, but in 39 whose first cell had forces of over 0.04 eV/Å it moved the entropy by up to 6%, and in 17 of those a low mode by 10 to 58%. ", "For a random 30 early molecules of over 35 atoms, a longer search of the gas's shapes, from another seed, gained at most 0.6 kJ/mol (0.3% of the static energy). "], "spin": {"net_unpaired_electrons": "0", "about": "No other spin of the crystal's own molecule was calculated. The 4f shell of Lu is held in the core, and isn't counted."}, "sublimation": [{"change": "Lu(C11H24N3)(C5H5)2, crystal → Lu(C11H24N3)(C5H5)2, gas", "static_energy_kJ_per_mol": {"rev-vdW-DF2": 139.3, "r²SCAN-D4": 120.1, "r²SCAN+rVV10": 143.5, "PBE0-D4": 114.6, "range": "28.9 kJ/mol, 22% of their mean size"}, "enthalpy_at_298_K_kJ_per_mol_guessed_as_2RT_less": {"rev-vdW-DF2": 134.4, "r²SCAN-D4": 115.2, "r²SCAN+rVV10": 138.5, "PBE0-D4": 109.7, "range": "28.8 kJ/mol, 23% of their mean size"}}], "parts_of_the_first_static_energy_kJ_per_mol": {"parting_the_rigid_molecules_in_rev-vdW-DF2": 144.1, "their_relaxing_in_the_gas_in_rev-vdW-DF2": -4.8, "the_D4_term_of_r²SCAN-D4": 79.3, "the_D4_term_of_PBE0-D4": 125.6}, "in_rev-vdW-DF2": {"mean_bonds_Å": {"relaxed_crystal": {"Lu–N": 2.24, "Lu–C": 2.612}, "gas": {"Lu–N": 2.254, "Lu–C": 2.606}}, "crystal": {"density_g_per_cm3": 1.615, "short_contacts_between_molecules_Å": {"C···H": 2.69, "H···H": 2.13, "C···C": 3.48}, "space_group": "Pbca", "hall_symbol": "-P 2ac 2ab", "cell_Å_and_degrees": [10.796, 14.815, 25.892, 90.0, 90.0, 90.0], "fractional_sites": "Lu 0.1121 0.6392 0.3573; N 0.8073 0.5201 0.4192; N 0.9651 0.6357 0.4183; N 0.9738 0.5267 0.3577; C 0.6659 0.6460 0.3943; C 0.5882 0.5035 0.4369; C 0.9443 0.6157 0.5136; C 0.0172 0.7612 0.4740; C 0.8036 0.4682 0.2998; C 0.9378 0.3605 0.3509; C 0.0275 0.4503 0.2794; C 0.6943 0.5712 0.4332; C 0.9329 0.6789 0.4670; C 0.9328 0.4530 0.3238; C 0.9125 0.5605 0.3988; C 0.2595 0.5150 0.3945; C 0.2555 0.5851 0.4317; C 0.3201 0.5489 0.3497; C 0.3134 0.6626 0.4099; C 0.3544 0.6397 0.3595; C 0.1725 0.7695 0.2933; C 0.0896 0.8081 0.3297; C 0.1060 0.7050 0.2637; C 0.9709 0.7687 0.3219; C 0.9808 0.7051 0.2813; H 0.7854 0.4621 0.4002; H 0.6406 0.6167 0.3566; H 0.7466 0.6905 0.3887; H 0.5873 0.6871 0.4076; H 0.5014 0.5372 0.4479; H 0.5720 0.4711 0.3990; H 0.6088 0.4508 0.4657; H 0.8871 0.5549 0.5091; H 0.9156 0.6506 0.5492; H 0.0411 0.5937 0.5189; H 0.1146 0.7397 0.4784; H 0.9909 0.7997 0.5087; H 0.0112 0.8067 0.4404; H 0.7268 0.4620 0.3276; H 0.7875 0.4175 0.2694; H 0.7981 0.5359 0.2823; H 0.9124 0.3067 0.3235; H 0.8753 0.3553 0.3845; H 0.0326 0.3474 0.3649; H 0.0089 0.3939 0.2529; H 0.1217 0.4421 0.2953; H 0.0250 0.5137 0.2570; H 0.7078 0.6015 0.4718; H 0.8362 0.7049 0.4657; H 0.2204 0.4477 0.3992; H 0.2140 0.5806 0.4700; H 0.3391 0.5112 0.3144; H 0.3246 0.7279 0.4287; H 0.4038 0.6840 0.3330; H 0.2703 0.7860 0.2888; H 0.1122 0.8601 0.3580; H 0.1437 0.6637 0.2326; H 0.8871 0.7842 0.3436; H 0.9059 0.6634 0.2662"}, "gas": {"Lu(C11H24N3)(C5H5)2": {"search": "The learned potential OrbMol-v2 relaxed 64 shaken starts, with any groups turned, and no other isomer tried. DFT relaxed the shape that it has in the crystal's start, and the potential's lowest. They ended within 0.3 kJ/mol. One ring was then turned halfway to its next atom and it was relaxed again, which gained under 0.3 kJ/mol, if anything.", "ligand_atoms_at_bonding_distance": "Lu has 10 C and 2 N", "dipole_D": 4.15, "structure_Å": "Lu 0.508 0.622 -0.577; N -1.671 -1.684 1.978; N -1.481 -0.238 0.052; N 0.411 -0.855 1.121; C -2.596 -3.394 0.412; C -3.134 -3.387 2.884; C -3.414 0.932 1.096; C -3.113 0.794 -1.409; C 1.116 -3.162 1.849; C 1.182 -1.199 3.466; C 2.732 -1.312 1.526; C -2.833 -2.533 1.655; C -2.897 0.081 -0.072; C 1.300 -1.634 1.990; C -0.935 -0.952 1.055; C 0.142 2.510 1.200; C -0.317 3.043 -0.032; C 1.546 2.335 1.101; C 0.799 3.190 -0.895; C 1.954 2.749 -0.194; C 1.729 0.679 -2.881; C 0.382 0.328 -3.155; C 2.319 -0.381 -2.147; C 0.147 -0.965 -2.611; C 1.340 -1.401 -1.987; H -1.086 -2.102 2.694; H -1.786 -4.118 0.592; H -2.312 -2.773 -0.451; H -3.508 -3.953 0.151; H -4.028 -4.003 2.713; H -2.295 -4.069 3.103; H -3.313 -2.757 3.769; H -3.237 0.433 2.061; H -4.496 1.118 0.993; H -2.897 1.904 1.116; H -2.530 1.728 -1.451; H -4.175 1.049 -1.548; H -2.797 0.155 -2.247; H 0.178 -3.538 2.282; H 1.940 -3.688 2.358; H 1.131 -3.445 0.785; H 1.932 -1.718 4.085; H 0.194 -1.407 3.906; H 1.353 -0.114 3.548; H 3.474 -1.809 2.169; H 2.914 -0.227 1.566; H 2.888 -1.652 0.491; H -3.707 -1.883 1.481; H -3.506 -0.844 -0.119; H -0.473 2.263 2.063; H -1.345 3.311 -0.268; H 2.196 1.956 1.887; H 0.776 3.581 -1.911; H 2.973 2.743 -0.579; H 2.221 1.605 -3.172; H -0.338 0.934 -3.704; H 3.349 -0.415 -1.792; H -0.790 -1.516 -2.649; H 1.480 -2.352 -1.477"}}}, "run_times": ["r²SCAN single point on a molecule, to choose its spin, in VASP (59 atoms): 118 s on 16 vCPUs (AMD EPYC).", "rev-vdW-DF2 relaxation of a crystal and its cell in VASP, 2 runs (472 atoms): 5,813 to 11,108 s each on 32 vCPUs (AMD EPYC, Intel Xeon).", "single points on a crystal, up to r²SCAN+rVV10, in VASP (472 atoms): 4,505 s on 32 vCPUs (AMD EPYC).", "single points on a crystal, up to PBE0, in VASP (472 atoms): 14,543 s on 32 vCPUs (Intel Xeon).", "rev-vdW-DF2 single point on a molecule in its crystal's shape, in VASP (59 atoms): 138 s on 16 vCPUs (AMD EPYC).", "a search of a molecule's shapes, with the learned potential OrbMol-v2 (59 atoms): 1,232 s on 8 vCPUs (AMD EPYC).", "rev-vdW-DF2 relaxation of a molecule in VASP, 3 runs (59 atoms): 943 to 4,389 s each on 16 vCPUs (AMD EPYC, Intel Xeon).", "single points on a molecule, up to r²SCAN+rVV10, in VASP (59 atoms): 902 s on 16 vCPUs (Intel Xeon).", "single points on a molecule, up to PBE0, in VASP (59 atoms): 3,866 s on 16 vCPUs (AMD EPYC)."]}